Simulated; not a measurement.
{"formula": "V5NiIr4", "space_group": "P4/mmm", "property": "magnetocrystalline anisotropy and orbital moments", "method": {"name": "r²SCAN with spin–orbit coupling, in the projected form, by second variation, summed by tetrahedra", "program": "dft", "known_error": "On 20 ferromagnetic metals in our tests, given their measured structures and orders, it had the measured easy direction for 16 and the anisotropy constant within a factor of two for 10, but another order can reverse its sign. r²SCAN has no unique form for spins that can tilt. On 60 random magnets with small cells, in the DFT code but with smearing, older PAW data and coarser k-meshes, the spin–orbit part in its multicollinear form, which we trust less, differed from the projected form's by a median of 21%, and had the other sign for 6. In the projected form, second variation came within 10% of self-consistent runs for 56 of the 58 of those that had both."}, "notes": ["The anisotropy field is 2K/M, the magnetic hardness is √(K/μ₀M²), and the bound on the energy product is for a coercivity as large as that field.", "With so heavy an element, second variation can be a third off a self-consistent result.", "The anisotropy is for 0 K, and includes the dipolar energy. We haven't tested the orbital moments against measurements.", "An element's sites are numbered as they come in the structure.", "The remaining notes are on the crystal's structure and ground state.", "r²SCAN can give a metal moments that are too large, or that the real one lacks, and can choose the wrong order."], "caution": "The crystal's structure or ground state is in some doubt; see the notes after the results.", "values": {"anisotropy_constant_MJ_per_m3": 0.49, "anisotropy_energy_meV_per_magnetic_atom": 0.1, "easy_axis": "c", "direction_is_clear_of_the_k_point_error": true, "anisotropy_field_T": 3.7, "magnetic_hardness_parameter": 2.35, "bound_on_the_energy_product_kJ_per_m3": 22, "spin_magnetisation_T": 0.34, "orbital_moments_μB": {"spins along c": {"V1": 0.049, "V2": 0.005, "V3": 0.017, "Ni": 0.042, "Ir1": -0.006, "Ir2": 0.005}, "spins along a": {"V1": 0.018, "V2": -0.012, "V3": 0.001, "Ni": 0.026, "Ir1": 0.008, "Ir2": 0.016}}}, "structure": {"cell": {"a": 2.746, "c": 17.813}, "sites": [["V", "1a", 0, 0, 0], ["V", "2g", 0, 0, 0.2039], ["V", "2g", 0, 0, 0.4064], ["Ni", "1d", 0.5, 0.5, 0.5], ["Ir", "2h", 0.5, 0.5, 0.101], ["Ir", "2h", 0.5, 0.5, 0.3073]], "relaxed_in": "r²SCAN", "starting_structure": "a calculated one from the Alexandria database"}, "ground_state": {"method": "r²SCAN", "program": "dft", "energy_above_hull_meV_per_atom": 88, "magnetic_order": "ferromagnetic", "kind_of_order_is_decided_in_this_method": false}, "notes_on_the_results": {"notes": ["Spin–orbit coupling is added to the collinear state by second variation. In r²SCAN the spin moments within atomic spheres are V1 0.78, V2 0.11, V3 1.00, Ni 0.63, Ir2 −0.05 μB. The magnetic atoms are taken to be those of V1, V3 and Ni.", "The easy axis is c. Spins at right angles to it, along a, cost 0.103 meV per magnetic atom more, so K = 0.49 MJ/m³, to within about 0.08 from the k-points and how they are summed.", "In meV per magnetic atom, the energy along a less that along c is made of +0.109 from spin–orbit coupling in second variation with smearing, +0.005 from removing the smearing and −0.010 from the dipolar fields between the atoms (without a sample's shape). Half the change in each element's spin–orbit energy is V −0.035, Ni +0.031, Ir +0.086. That splits what two elements cause together equally between them, and would add up to the first part if second order were exact.", "Orbital moments are means over a site's atoms, projected on orthogonalised (Löwdin) atomic orbitals, in second variation, and positive where parallel to the atom's spin.", "The dipolar part is summed over the spin density of the run without spin–orbit coupling. It leaves out each atom's field on itself, taking an atom to be all the points that lie nearest to it. With touching spheres as the atoms, it would be −0.011 meV per magnetic atom, in place of −0.010.", "In its projected form, r²SCAN sees the spin density only along the direction that is being tested, so a tilt of the spins away from that direction has no exchange field.", "The finest k-mesh has 10,800 points. The directions' energies are summed on it by tetrahedra, which have no smearing but converge more slowly with the k-mesh. The density, the spin and orbital moments and the elements' shares have a Gaussian smearing of 0.1 eV. The PAW data and the cutoff, of 627 eV, are the defaults of the DFT code.", "The remaining notes are on the crystal's structure and ground state.", "The magnetic order is undecided, since the lowest states are too close to rank with confidence."]}, "run_times": {"this_property": ["r²SCAN single point (10 atoms, 400 k-points, spin-polarised): 48 s on 4 vCPUs (Intel Xeon).", "NumPy and SciPy, dipolar sum over the spin density: 8 s on 4 vCPUs (Intel Xeon).", "r²SCAN single point with force-theorem magnetic anisotropy, continued from the converged state, 2 runs (10 atoms, 400 k-points, spin-polarised): 7.3 min (3,200-point k-mesh for the non-self-consistent bands) and 15 min (10,800-point k-mesh for the non-self-consistent bands) on 4 vCPUs (Intel Xeon).", "Together these used 94 vCPU-minutes."]}}